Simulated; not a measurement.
{"film": "amorphous In–Ga–Zn oxide (In:Ga:Zn = 1:3:2)", "defect": "one added H", "method": "Plane-wave PAW DFT in VASP 6.6.1, with the potentials In_d, Ga_d_GW, Zn, O and H, at 450 eV, in a periodic amorphous cell of about 72 metal atoms, made self-consistent at the one k-point (¼, ¼, ¼). Each run begins with a rough one in PBEsol, which in a charged cell gives a BRMIX warning, as it starts from neutral atoms. Every run is a single point at a structure that r²SCAN relaxed in our DFT code, in a cell that a learned potential had quenched. A defect's structure is a minimum from a search about one site. It needn't be the lowest there, nor its charge the stable one. The cell has one defect for about 100 O, and a uniform background cancels any charge. Its O are matched to the perfect film's by the least movement, which also names any vacant site, and a distance from the defect is from the nearest of that site and its H. r²SCAN and LAK are meta-GGAs, and HSE06 is a screened hybrid. A quadrupole coupling, as NMR sees it, is C_Q = eQV_zz/h, where V_zz is the largest principal value in size of the electric field gradient at the nucleus, with the atoms at rest and no spin. η is that tensor's asymmetry, from 0 to 1, and near 1 the sign of C_Q means little. Q is 2.85783 for ²H, −25.58 for ¹⁷O, 772 for ¹¹⁵In, 107 for ⁷¹Ga and 122 for ⁶⁷Zn, in mb (Pyykkö, Mol. Phys. 116, 1328, 2018), the last good to 8%. The cores are frozen, so their polarisation is left out. The atoms described are any H, any hydroxyl's O, the nearest metal to any H on metal and, where electrons are trapped, the nearby metal or pair of metals whose spheres gain most s electrons in r²SCAN. Beside an H, those must also match the metals that hold the electrons in our DFT code. If that leaves no O or no metal, the most changed one is added, which is that within 4 Å whose 1s level the defect moves most, up or down. In, Ga and Zn count as bonded to O within 2.65, 2.35 and 2.5 Å, and to H within 2.45, 2.2 and 2.25, and H to O within 1.3.", "film's_making": "The film is modelled by 8 cubic, periodic and stoichiometric cells of 168 atoms, with no surface and no hydrogen of their own. A learned potential cooled each from a melt, at 10 K/ps from 1,900 to 700 K, at no pressure. r²SCAN relaxed the cells to zero pressure, though a cube keeps a shear stress of about 1 GPa, and aged them: it put a vacancy (neutral, and +2) or a proton at each O, or a hydride beside each metal atom, relaxed, undid that and relaxed again, and kept any form that was over 0.04 eV lower with no O–O or metal–metal bond. A wider search can still find lower ones. A sputtered or ALD film isn't made so, and its structure may differ.", "known_errors": "Against PySCF's r²SCAN with all electrons in 11 small molecules, the gradients at In, Ga and Zn were on average 10 to 12% too small with the usual potentials, and 2 to 4% with semicore ones, which free the next s and p shells. With either they were about 4% too small at O, and 3% too large at H. In four cells of amorphous InGaZnO₄, semicore potentials raised In's by 10%, Ga's by 9% and Zn's by 4%. No value here is corrected for that. In five defects' cells with the usual potentials, a cutoff of 600 eV or four k-points moved an element's in r²SCAN by under 1% on average. No larger cell was tried, and no second code has repeated a film.", "lab_check": "Against seven measured couplings of Zn, Ga and O in crystalline oxides and hydroxides, r²SCAN's median miss was 20%, which misses our bar of 15%, LAK's 20% and HSE06's 18%. r²SCAN's were 20 to 26% too small at three Ga, 43% at the one Zn, and up to 17% too large at three O. With semicore potentials, which we tried afterwards, its median miss was 18%. We found none at In or H, or in a film.", "series": "Quadrupole couplings: added H atoms in amorphous In–Ga–Zn oxide (In:Ga:Zn = 1:3:2)", "cell": {"name": "cell 7, site 80", "atoms_with_no_defect": "In12 Ga36 Zn24 O96", "side_Å": 12.93, "film's_density_g/cm³": 5.48}, "charge": "−1", "hydrogen_is": "H on metal", "atoms_within_4_Å_of_the_defect_or_described_below,_by_their_numbers_in_this_cell,_xyz_in_Å": "H 168: 0.00 0.00 0.00; In 8: -0.97 1.56 0.06; In 4: 0.36 -2.11 -0.79; Ga 41: -0.34 -0.73 2.29; O 85: 1.48 -0.55 -1.89; O 98: -0.64 -2.14 1.06; O 105: -0.97 1.03 2.21; Ga 26: 0.56 0.90 -2.53; O 78: 0.44 2.41 -1.31; O 99: -2.72 0.63 -0.53; O 107: 1.50 -0.70 2.43; O 131: -1.23 0.40 -2.80; Ga 40: -2.50 -0.71 -1.77; O 119: -1.33 -2.14 -2.02; Zn 55: 3.07 -0.80 -0.72; O 116: 2.28 -2.55 -0.03; Ga 17: 2.77 0.59 2.02; O 121: 2.34 2.23 1.35; O 80: -1.67 3.37 0.98; Zn 48: -3.83 -0.20 0.77; Zn 60: 1.62 3.62 -0.09", "about_this_form": ["This form came from a search for H on metal, which usually isn't the lowest at this charge: in r²SCAN a hydroxyl beside a metal–metal bond is often lower.", "The film doesn't go back once this defect is undone, so its changes include a lasting rearrangement."], "nuclei": [{"nucleus": "²H of atom 168", "is": "an H on metal", "neighbours_(and_how_many_O_each_metal_has)": "In at 1.84 Å (4 O), In at 2.29 Å (5 O); nearest O at 2.47 and 2.47 Å", "C_Q_MHz": {"r²SCAN": 0.048, "LAK": 0.05, "HSE06": 0.049}, "η": {"r²SCAN": 0.2, "LAK": 0.21, "HSE06": 0.2}}, {"nucleus": "¹⁷O of atom 80", "is": "the most changed O within 4 Å", "neighbours_(and_how_many_O_each_metal_has)": "Ga at 1.87 Å (4 O), In at 2.14 Å (4 O), In at 2.15 Å (5 O)", "from_the_defect_Å": 3.89, "in_the_perfect_film": "Ga at 1.87 Å (4 O), In at 2.07 Å (6 O), In at 2.07 Å (5 O)", "moved_from_there_Å": 0.31, "in_the_perfect_film_in_r²SCAN": {"C_Q_MHz": 5.26, "η": 0.17}, "C_Q_MHz": {"r²SCAN": 5.18, "LAK": 4.71, "HSE06": 5.48}, "η": {"r²SCAN": 0.25, "LAK": 0.25, "HSE06": 0.26}}, {"nucleus": "¹¹⁵In of atom 8", "is": "the nearest metal to an H on metal", "neighbours": "O at 2.07, 2.14, 2.14 and 2.21 Å; H at 1.84 Å; nearest metal Ga at 2.98 Å", "from_the_defect_Å": 1.84, "in_the_perfect_film": "O at 2.05, 2.07, 2.15, 2.26, 2.32 and 2.39 Å; nearest metal Ga at 2.98 Å", "moved_from_there_Å": 0.74, "in_the_perfect_film_in_r²SCAN": {"C_Q_MHz": 246, "η": 0.84}, "C_Q_MHz": {"r²SCAN": 181, "LAK": 181, "HSE06": 191}, "η": {"r²SCAN": 0.68, "LAK": 0.7, "HSE06": 0.67}}], "other_atoms_within_4_Å": {"columns": "the atom (and its neighbours), its distance from the defect in Å, C_Q in MHz in the perfect film in r²SCAN, the same here in r²SCAN, LAK and HSE06, and η here in r²SCAN", "rows": ["In 4 (5 O and 1 H, was 5 O) 2.29 259 218 218 229 0.81", "Ga 41 (4 O) 2.43 -8.6 11.6 11.6 11.8 0.69", "O 85 (InGaZn) 2.47 4.76 5.05 -4.77 -5.25 1.00", "O 98 (In2Ga, was InGa2) 2.47 4.12 4.67 4.33 4.94 0.35", "O 105 (InGa2) 2.62 5.59 -5.86 -5.53 -6.07 0.68", "Ga 26 (4 O) 2.75 -13.7 -17.5 -17.4 -18.3 0.12", "O 78 (InGaZn2) 2.78 -3.08 3.51 -3.39 3.66 1.00", "O 99 (InGaZn) 2.85 3.55 4.05 3.75 4.22 0.65", "O 107 (InGa2) 2.94 5.53 5.50 5.09 5.72 0.10", "O 131 (Ga2Zn2, was InGa2Zn) 3.08 2.97 -3.44 -3.30 -3.57 0.57", "Ga 40 (5 O) 3.14 -20.4 -22.2 -22.3 -23.2 0.39", "O 119 (InGa2, was InGa2Zn) 3.23 -2.10 4.23 3.95 4.43 0.59", "Zn 55 (5 O, was 4 O) 3.26 39.7 36.6 37.5 36.7 0.09", "O 116 (In2Zn2) 3.42 1.41 1.45 1.39 1.55 0.89", "Ga 17 (4 O) 3.48 -13.7 -12.4 -12.4 -13.1 0.49", "O 121 (Ga2Zn) 3.50 5.31 4.99 4.61 5.21 0.75", "Zn 48 (4 O) 3.91 23.6 -23.8 -24.0 -24.8 0.93", "Zn 60 (4 O) 3.97 24.3 22.0 22.4 22.4 0.50"]}, "run_times": ["r²SCAN ground state, with core levels and field gradients, in VASP, 2 runs (168 to 169 atoms): 778 to 825 s each on 16 vCPUs (AMD EPYC, Intel Xeon).", "LAK ground state, with core levels and field gradients, in VASP (169 atoms): 840 s on 16 vCPUs (AMD EPYC).", "HSE06 ground state, with core levels and field gradients, in VASP (169 atoms): 4,416 s on 16 vCPUs (AMD EPYC)."]}